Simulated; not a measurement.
{"formula": "MgTiF6", "space_group": "R-3", "property": "Seebeck coefficient against doping and temperature", "of": {"carriers": "electrons"}, "method": {"name": "Boltzmann equation at a constant relaxation time, on r²SCAN's bands with spin–orbit coupling", "program": "The DFT code and BoltzTraP2 26.3.1", "known_error": "In our only tests with gaps over 1 eV in r²SCAN, on three oxides and TiCoSb, whose gaps reach 2.2 eV, it fell short of all 14 measured coefficients, typically by a third."}, "notes": ["BoltzTraP2 interpolated the bands from 60 k-points that symmetry leaves distinct, and misses further points near the edges by about 1 meV.", "Each mass is that of one parabolic band with as many electrons and the same conductivity or Seebeck coefficient.", "The values without an axis are for grains of all orientations side by side.", "While one sign of carrier conducts, the coefficient depends on how the relaxation time changes with energy, and not on its length. The second set of values has scattering in proportion to the density of states, which in doped crystals missed measurements by more, nearly always falling short, and sometimes had the wrong sign.", "Doping only moves the Fermi level in the static crystal's bands, which is crude at 10²¹ per cm³. Phonon drag and polarons are left out, and whether the crystal can be so doped or so heated isn't calculated.", "The remaining notes are on the crystal's structure and ground state.", "The gap of a halide in r²SCAN is typically 25 to 35% too narrow, by our tests."], "caution": "Some of these results are doubtful; see the notes after them.", "structure": {"cell": {"a": 5.241, "c": 13.344}, "sites": [["Mg", "3a", 0, 0, 0], ["Ti", "3b", 0, 0, 0.5], ["F", "18f", 0.0101, 0.425, 0.2475]], "relaxed_in": "r²SCAN", "starting_structure": "a calculated one from the Materials Project"}, "values": {"net_doping_per_cm3": [1e+18, 1e+19, 1e+20, 1e+21], "seebeck_coefficient_microvolt_per_K": {"300 K": [-902, -703, -505, -306], "600 K": [-930, -731, -533, -333], "900 K": [-938, -739, -541, -341]}, "seebeck_coefficient_with_scattering_by_density_of_states_microvolt_per_K": {"300 K": [-890, -692, -494, -296], "600 K": [-933, -734, -536, -337], "900 K": [-944, -746, -547, -348]}, "seebeck_coefficient_by_axis_microvolt_per_K": {"a": {"300 K": [-896, -698, -499, -300], "600 K": [-927, -729, -530, -331], "900 K": [-937, -738, -540, -340]}, "c": {"300 K": [-909, -710, -512, -313], "600 K": [-933, -734, -536, -336], "900 K": [-939, -741, -542, -343]}}, "conductivity_over_relaxation_time_1e18_per_ohm_m_s": {"300 K": [0.00084, 0.0084, 0.084, 0.82], "600 K": [0.00048, 0.0048, 0.048, 0.47], "900 K": [0.00034, 0.0034, 0.034, 0.33]}, "conductivity_over_relaxation_time_by_axis_1e18_per_ohm_m_s": {"a": {"300 K": [0.00073, 0.0073, 0.073, 0.71], "600 K": [0.00041, 0.0041, 0.041, 0.4], "900 K": [0.00028, 0.0028, 0.028, 0.28]}, "c": {"300 K": [0.0011, 0.011, 0.11, 1.0], "600 K": [0.00064, 0.0064, 0.063, 0.62], "900 K": [0.00045, 0.0045, 0.045, 0.44]}}, "fermi_level_above_the_conduction_band_bottom_eV": {"300 K": [-0.23, -0.17, -0.11, -0.05], "600 K": [-0.5, -0.38, -0.26, -0.14], "900 K": [-0.78, -0.6, -0.42, -0.24]}, "conductivity_mass_in_electron_masses": {"300 K": [34, 34, 34, 35], "600 K": [58, 58, 58, 59], "900 K": [83, 83, 84, 85]}, "seebeck_mass_in_electron_masses": {"300 K": [24, 24, 23, 23], "600 K": [15, 15, 15, 14], "900 K": [10, 10, 10, 10]}, "highest_power_factor_over_relaxation_time_1e10_W_per_m_K2_s": {"300 K": 7.6, "600 K": 5.3, "900 K": 3.9}, "doping_at_that_power_factor_per_cm3": {"300 K": 1e+21, "600 K": 1e+21, "900 K": 1e+21}, "seebeck_coefficient_at_that_power_factor_microvolt_per_K": {"300 K": -306, "600 K": -333, "900 K": -341}, "gap_of_these_bands_eV": 5.33}, "ground_state": {"method": "r²SCAN", "program": "dft", "energy_above_hull_meV_per_atom": 0, "magnetic_order": "none"}, "notes_on_the_results": {"notes": ["The electrons are so heavy that they may hop rather than move in bands, which the calculation assumes.", "The bands have a gap of 5.33 eV, against a gap of 5.35 eV without spin–orbit coupling.", "Within 0.3 eV of their bottom, the conduction bands have minima at Γ (one valley, shared by 2 bands) and at Γ (one valley, 0.04 eV higher).", "The highest power factor is sought among the dopings of 10¹⁷ to 10²¹ per cm³ that give the coefficient the carriers' own sign, and leave the Fermi level within 0.5 eV of the gap. At 300, 600 and 900 K it is still rising at one of those limits."]}, "run_times": {"this_property": ["r²SCAN+SOC single point with band energies, 2 runs (8 atoms, 98 k-points): 5 s (bands at 28 k-points) and 9 s (bands at 60 k-points) on 16 vCPUs.", "BoltzTraP2, band interpolation and Boltzmann transport (8 atoms, 12 bands, 60 irreducible k-points): 9 s on 4 vCPUs (Intel Xeon).", "BoltzTraP2, band interpolation and search for valleys (8 atoms, 12 bands, 60 irreducible k-points): 2 s on 4 vCPUs (Intel Xeon).", "Together these used 4.5 vCPU-minutes."]}}